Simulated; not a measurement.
{"formula": "Mg2Hf2Pt3", "space_group": "R-3m", "property": "orbital make-up of the electronic states", "method": {"name": "r²SCAN, with Löwdin's projections of the states", "program": "our DFT code", "known_error": "In our tests on 61 crystals, our DFT code and VASP agreed within 0.05 eV on a centre and 1 point on a share nine times in ten, but another choice of orbitals often changes a share by 10 to 60% of itself, and typically moves a centre by 0.1 eV, or by 0.3 for an early metal's d and 0.7 for a metal's p."}, "notes": ["Our DFT code projects the states on free atoms' orbitals, made orthogonal by Löwdin's method, and our own script averages over energy, so counts and shares are approximate.", "A shell's centre is the mean energy of the middle 80% of its filled states, over all its element's atoms, and its marks are the means around their 10% and 90% points. Its count includes its share of the bonds, so a formally empty shell has one too.", "Energies are from the Fermi level, and states are counted down to −12 eV, or −17 for Hf 5d. A shell may have gaps between its marks, so its centre is a mean and needn't be a level. Weight in a distant band can pull a mark far out, and the centre too.", "Densities of states are of both spins, and are converged to about 5%, except beside narrow peaks and in dips. Those at the Fermi level are averaged over about 0.1 eV, so beside a steep edge they take in its tail.", "The rest of the states lies in shells that aren't named, such as most elements' outer s, or in no orbital, as between the atoms. Most metals' empty p shells aren't projected on, so their neighbours' counts and shares take in part of that weight.", "These states are calculated without spin–orbit coupling, which would split Hf 5d and Pt 5d."], "values": {"filled_shells": {"Hf 5d": {"electrons_per_atom": 3.1, "centre_eV": -3.45, "lower_mark_eV": -6.0, "upper_mark_eV": -0.7}, "Pt 5d": {"electrons_per_atom": 9.0, "centre_eV": -4.26, "lower_mark_eV": -5.7, "upper_mark_eV": -2.7}}, "states_at_the_fermi_level_per_eV_per_atom": 0.32, "mean_states_per_eV_per_atom_in_ranges_from_the_fermi_level": {"−1.5 to 0 eV": 0.37, "−0.3 to 0 eV": 0.28, "0 to 0.3 eV": 0.48, "0 to 1.5 eV": 0.61}, "shares_at_the_fermi_level_percent": {"Hf 5d": 45, "Pt 5d": 16, "the rest": 39}, "states_at_the_fermi_level_per_eV_per_atom_of_its_element": {"Hf 5d": 0.51, "Pt 5d": 0.12}}, "structure": {"cell": {"a": 4.598, "c": 21.698}, "sites": [["Mg", "6c", 0, 0, 0.1319], ["Hf", "6c", 0, 0, 0.3834], ["Pt", "3a", 0, 0, 0], ["Pt", "6c", 0, 0, 0.2573]], "relaxed_in": "r²SCAN", "starting_structure": "a calculated one from the Alexandria database"}, "ground_state": {"method": "r²SCAN", "program": "our DFT code", "energy_above_hull_meV_per_atom": 54, "magnetic_order": "none"}, "notes_on_the_results": {"notes": ["Within 1.5 eV of the Fermi level the density of states, per eV and atom and averaged over about 0.1 eV, is highest (1.15) at +1.25 eV. Within 1.5 eV of the Fermi level it is lowest (0.26) at −0.20 eV."]}, "run_times": {"this_property": ["Our DFT code, r²SCAN single point with density of states (7 atoms, 9×9×9 k-mesh, 17×17×17 k-mesh for the density of states): 38 s on 16 vCPUs (Intel Xeon)."]}}